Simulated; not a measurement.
{"material": "amorphous Fe₈₁B₁₀P₉", "nominal_atomic_percent": {"B": 10.0, "Fe": 81.0, "P": 9.0}, "how_its_cells_were_made": "The learned potential PET-OMat-S 1.0 cooled 4 melts of about 100 atoms (starting temperature 2300 to 2600 K) at 64 to 73 K/ps, with its pressure corrected to DFT's, to 45% of their starting temperature, and then to 300 K in a few ps. VASP, in r²SCAN at one k-point, with collinear spin from a ferromagnetic start, then relaxed each glass's atoms and volume at 0 K. So fast a quench leaves more disorder than a real glass has, and the composition may really crystallise or unmix.", "cell": "Number 2 of 4. One cell's values scatter about the glass's.", "atoms_in_the_cell": {"B": 11, "Fe": 82, "P": 9}, "structure": {"method": "A learned potential's quench, relaxed in r²SCAN by VASP.", "cubic_cell_side_angstrom": 10.447, "positions_angstrom": {"B": [[3.53, 7.64, 8.75], [4.01, 4.24, 3.99], [5.74, 6.76, 0.88], [7.91, 1.77, 1.12], [1.2, 1.0, 7.08], [2.08, 7.81, 7.62], [7.53, 8.94, 2.21], [6.71, 5.72, 10.3], [5.31, 7.82, 5.15], [7.37, 0.38, 7.62], [2.91, 0.25, 3.25]], "Fe": [[5.69, 7.24, 9.15], [0.44, 4.88, 8.15], [6.15, 6.55, 6.7], [9.69, 1.1, 2.47], [4.84, 2.93, 8.94], [8.4, 7.16, 5.54], [10.31, 7.03, 10.09], [2.16, 5.81, 6.61], [1.83, 7.9, 5.48], [4.77, 4.95, 0.16], [5.98, 3.84, 4.01], [5.33, 0.74, 7.92], [8.6, 9.27, 6.83], [4.53, 9.37, 9.33], [5.33, 2.87, 1.88], [9.83, 1.57, 10.32], [5.42, 0.96, 0.25], [1.83, 5.8, 1.42], [4.88, 0.13, 2.76], [6.36, 6.14, 4.37], [6.55, 9.22, 4.28], [2.1, 0.34, 5.26], [4.03, 7.61, 6.75], [7.05, 9.39, 9.14], [8.66, 5.12, 7.12], [4.74, 0.23, 5.49], [9.59, 9.21, 9.31], [0.45, 4.38, 0.04], [5.6, 2.38, 6.07], [3.22, 1.51, 1.47], [6.96, 5.16, 1.92], [3.19, 9.81, 7.32], [3.19, 1.91, 6.82], [3.77, 7.28, 0.41], [4.34, 4.4, 6.14], [3.14, 0.92, 9.49], [6.47, 4.85, 8.42], [2.72, 7.48, 2.84], [6.11, 9.0, 6.89], [4.09, 5.6, 8.42], [2.79, 3.64, 10.16], [7.56, 1.24, 9.51], [0.02, 7.2, 7.55], [7.52, 0.69, 5.58], [1.01, 0.05, 1.01], [2.84, 3.77, 2.27], [3.81, 2.14, 4.1], [7.95, 2.68, 3.17], [8.88, 9.54, 3.77], [0.54, 2.88, 6.48], [1.44, 1.74, 3.36], [0.07, 5.2, 5.47], [3.91, 6.28, 4.68], [1.97, 8.88, 9.44], [8.97, 3.57, 1.24], [10.11, 0.69, 5.27], [7.79, 7.52, 0.48], [8.59, 4.94, 3.95], [3.69, 8.98, 4.3], [0.42, 4.25, 2.8], [6.9, 3.44, 10.42], [9.16, 3.28, 8.78], [1.24, 2.46, 8.72], [8.09, 7.27, 8.29], [10.34, 7.02, 3.68], [8.55, 2.99, 5.89], [5.31, 7.73, 2.82], [9.73, 8.5, 1.69], [7.95, 7.21, 3.06], [8.35, 10.14, 0.7], [7.19, 0.48, 2.53], [2.02, 6.25, 9.37], [1.09, 9.48, 3.3], [3.38, 9.54, 1.26], [9.47, 5.91, 1.66], [9.42, 1.06, 7.7], [8.64, 5.34, 9.83], [2.22, 3.76, 4.95], [0.7, 9.47, 7.16], [5.86, 8.97, 0.88], [7.16, 2.6, 7.7], [4.44, 5.55, 2.4]], "P": [[6.06, 1.59, 4.01], [6.77, 4.45, 6.04], [1.46, 8.08, 1.05], [2.68, 3.94, 7.8], [1.77, 5.8, 3.98], [1.05, 2.49, 1.19], [0.86, 0.31, 9.04], [10.11, 2.87, 4.33], [10.21, 8.68, 5.31]]}}, "density": {"method": "The volume that VASP's r²SCAN gave after the learned potential's quench.", "known_error": "Against 31 measured amorphous metals it was 3% high on average, and its root-mean-square error in a change was 9%.", "g_per_cm3": 7.25}}